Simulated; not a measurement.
{"material": "amorphous SiO₂/largely crystalline HfO₂ with an oxide layer of 75% Ti and 25% In", "family": "dipole layers between amorphous silica and largely crystalline hafnia", "design": {"dopant": "In", "codopant": "Ti", "share": 75}, "added_cations_1e14_per_cm2": {"In": 1.81, "Ti": 5.44}, "method": "Learned potentials made this structure. NEP89 quenched the two films, and PET-MAD relaxed them, and then, with every mass set to 25 u, melted the middle of the stack at 5000 K, held it at 3200 K for 4.5 ps, cooled it to 1400 K in 9 ps and then to 100 K, and relaxed it. r²SCAN at 500 eV (PAW, Γ point, dipole correction) then relaxed it for up to 12 steps, towards 0.12 eV/Å. Atoms tagged 0 stayed where the potentials put them, and those tagged 2 moved as one body. The undoped stacks' and crystalline oxides' values were calculated beforehand in the DFT code, with the same PAW files. A threshold shift is the vacuum step of a blank, which is the same stack with a layer of HfO₂, less this stack's.", "check_against_measurements": "This method missed its check: for six elements, differences between mean shifts were 0.32 V off, where 0.25 was allowed and predicting no change gives 0.44. That supports a large change's direction, and not its size. The other quantities are unchecked. No measured shift was compared for In. Measured with Ti alone, in other stacks: about +0.25 V for 1 nm of its oxide (Maeng et al., Applied Physics Letters 96, 082905, 2010).", "limits": "There is no silicon channel, gate metal or fixed charge, and the layer was put at the interface by hand. The potentials have no explicit long-range electrostatics. PET-MAD's energies favour large dipoles more than r²SCAN's do, so it probably exaggerates differences between layers. The slab's free faces can set its gap. The melt's height is fixed by an assumed volume for each oxide, which the added thickness mostly repeats.", "note": "This is one small glass. Its step scatters from glass to glass by 0.6 to 1.2 V, depending on the layer, so only the mean of many is a prediction. A state's shares are as the DFT code divides it among the atoms, and another division would give other shares.", "zero_of_the_shifts": "The blank only adds HfO₂ to HfO₂, which should shift nothing, yet its vacuum step lies 0.26 ± 0.05 V from that of the stack with no layer, for an unknown cause. So the zero of these shifts is unsure by about that much, and those from the blank were mostly more negative than the measured ones. This layer's mean shift is negative from the blank and positive from the stack with no layer, so the calculation doesn't show which way it moves a threshold.", "threshold_shift_of_all_cells_V": {"mean": -0.133, "standard_error": 0.06, "cells": 127, "mean_from_the_stack_with_no_layer": 0.128}, "r2SCAN": {"vacuum_step_hafnia_less_silica_eV": -0.82, "slab_gap_eV": 2.846, "highest_filled_state_shares": {"Si": 0.0, "O": 0.95, "Hf": 0.05, "In": 0.0, "Ti": 0.0}, "lowest_empty_state_shares": {"Si": 0.01, "O": 0.21, "Hf": 0.03, "In": 0.02, "Ti": 0.73}, "threshold_shift_V": -1.045, "largest_force_left_eV_per_angstrom": 0.089, "dopants": {"In": {"effective_coordination_number": 4.66, "oxygen_bond_angstrom": 2.107, "share_of_its_oxygens_on_Si": 0.2, "share_of_its_oxygens_on_Hf": 0.8}, "Ti": {"effective_coordination_number": 4.21, "oxygen_bond_angstrom": 1.855, "share_of_its_oxygens_on_Si": 0.35, "share_of_its_oxygens_on_Hf": 0.65}}, "Si_O_Si_bridges": 42, "oxygens_on_one_Si": 12, "O_O_bonds": 0}, "structure_from_the_learned_potentials": {"cell_angstrom": [10.5, 10.5, 29.0], "elements": "Si O O O O Si O Si O O O O O O O O Si O O O O Si Si O Si Si Si Si O O O O O O O O O Si O O O Si Si O O O Si O Si Si Si Si O O Si O O O O O O O Si Si O O Si Si O Si O O O O O O O Hf O O O O O O Hf Hf Hf Hf Hf Hf Hf O O Hf Hf Hf Hf Hf Hf Hf Hf Hf Hf O O O O O Hf O O O Hf O O Hf O O O O O O O O O O O O O Hf O O Hf O O O O O Hf O O O O O O In O O O Ti Ti Ti O Ti O O O O O O O Ti In O Ti O O", "tags": "00000110011001011111111110001000100000011011111001110100100101001111111022111212111212111222212111111221221221112122111222122212221122221112211211111111111111111111111", "positions_angstrom": [[9.438, 1.567, 7.382], [3.667, 6.087, 7.542], [10.252, 8.343, 5.762], [7.912, 2.169, 7.535], [0.241, 3.894, 8.663], [8.034, 9.261, 14.433], [4.678, 2.783, 13.223], [0.986, 3.529, 7.29], [6.335, 0.138, 7.297], [7.226, 6.33, 11.416], [5.355, 8.066, 11.66], [3.45, 8.221, 9.065], [4.907, 9.695, 5.405], [1.524, 3.908, 12.658], [9.073, 8.654, 8.261], [2.867, 8.862, 12.347], [2.36, 7.676, 13.362], [7.502, 10.197, 10.409], [0.878, 7.753, 14.018], [5.148, 9.663, 16.956], [4.746, 10.376, 10.789], [6.153, 7.163, 10.583], [8.742, 9.645, 11.33], [3.436, 7.574, 14.632], [10.228, 4.984, 9.758], [6.342, 1.71, 7.652], [2.511, 9.424, 8.475], [1.383, 8.343, 5.965], [9.915, 2.513, 13.326], [2.467, 2.821, 7.412], [5.47, 8.047, 7.345], [5.261, 2.635, 6.836], [8.094, 5.021, 13.338], [9.355, 0.16, 6.602], [1.267, 4.969, 6.616], [10.402, 2.577, 6.526], [9.43, 6.233, 9.002], [3.481, 10.419, 5.817], [10.253, 1.352, 8.776], [1.743, 10.315, 9.589], [5.125, 6.383, 9.607], [2.72, 5.62, 6.295], [5.05, 4.172, 12.445], [9.078, 4.447, 10.841], [6.022, 1.665, 9.286], [7.416, 7.74, 14.534], [2.219, 4.998, 11.703], [7.583, 8.795, 6.016], [6.082, 9.27, 6.481], [6.188, 0.672, 10.567], [4.401, 9.345, 12.013], [8.722, 7.629, 9.406], [2.229, 6.995, 5.531], [10.024, 0.072, 11.105], [9.071, 9.065, 6.673], [2.196, 9.582, 5.246], [2.446, 6.343, 12.514], [1.453, 8.596, 7.571], [3.56, 4.339, 5.629], [7.113, 7.777, 9.442], [3.37, 10.364, 7.457], [9.247, 8.178, 10.826], [4.518, 7.212, 8.354], [3.714, 2.834, 6.316], [1.032, 2.009, 11.032], [1.144, 5.338, 10.515], [0.857, 2.422, 12.607], [7.776, 4.861, 11.75], [3.772, 4.502, 11.462], [0.527, 0.792, 10.079], [6.426, 3.955, 11.581], [3.457, 1.497, 5.386], [0.414, 9.821, 21.727], [3.918, 2.047, 21.935], [9.392, 3.313, 19.734], [9.452, 2.931, 16.432], [4.539, 1.528, 18.217], [7.417, 0.575, 23.316], [2.391, 3.394, 20.112], [7.413, 9.821, 21.729], [2.244, 5.884, 19.69], [5.574, 6.391, 16.326], [0.303, 8.794, 17.857], [5.665, 6.982, 23.747], [5.423, 8.015, 18.178], [3.916, 0.573, 23.314], [8.714, 3.512, 14.635], [6.274, 4.612, 17.827], [2.658, 2.222, 18.415], [2.165, 8.412, 22.211], [9.166, 3.165, 22.231], [9.164, 4.539, 23.7], [2.167, 1.725, 23.751], [1.703, 7.381, 18.518], [5.666, 8.412, 22.211], [0.345, 10.07, 19.601], [0.522, 4.548, 19.675], [3.245, 2.444, 14.633], [7.595, 9.703, 19.649], [3.578, 5.962, 16.108], [4.047, 4.939, 19.754], [7.415, 5.832, 23.326], [3.915, 5.832, 23.325], [4.755, 1.296, 15.4], [9.165, 6.981, 23.746], [5.664, 9.786, 23.678], [6.506, 1.293, 12.027], [2.163, 4.539, 23.7], [5.666, 3.164, 22.232], [6.898, 2.737, 17.411], [8.348, 9.543, 12.868], [5.609, 3.715, 19.677], [0.415, 5.831, 23.324], [2.846, 4.366, 15.087], [3.913, 4.572, 21.746], [0.416, 0.575, 23.314], [2.285, 2.099, 16.391], [9.31, 6.958, 16.45], [5.722, 8.878, 19.946], [0.414, 4.573, 21.745], [5.665, 4.54, 23.7], [7.416, 4.574, 21.745], [1.837, 8.608, 20.028], [0.416, 2.05, 21.936], [9.168, 9.784, 23.679], [2.164, 6.981, 23.745], [5.381, 6.248, 19.117], [3.916, 7.295, 21.93], [0.414, 7.295, 21.928], [9.166, 8.411, 22.212], [9.164, 8.476, 19.993], [10.426, 6.29, 18.911], [2.167, 3.164, 22.231], [9.166, 1.724, 23.753], [7.415, 7.295, 21.928], [7.417, 2.05, 21.937], [7.106, 2.462, 14.421], [7.891, 5.584, 18.429], [8.782, 2.035, 18.235], [5.668, 1.724, 23.754], [2.166, 9.786, 23.68], [1.83, 0.783, 19.324], [7.3, 0.482, 18.109], [3.911, 9.82, 21.726], [10.369, 4.947, 14.79], [0.916, 3.704, 16.078], [9.41, 9.489, 15.288], [10.284, 0.775, 17.579], [9.104, 0.636, 19.844], [6.086, 1.19, 13.788], [6.718, 6.035, 14.695], [0.272, 9.984, 16.397], [1.146, 3.66, 18.05], [0.148, 6.639, 15.328], [1.863, 1.56, 13.561], [1.934, 9.908, 15.812], [3.483, 7.512, 17.559], [7.438, 8.305, 18.055], [4.035, 4.535, 17.618], [4.767, 10.076, 13.429], [5.345, 5.326, 13.604], [5.789, 1.063, 17.126], [3.904, 9.582, 15.33], [6.978, 10.401, 14.882], [8.839, 7.049, 18.223], [7.401, 4.812, 15.793], [1.517, 6.309, 16.511]]}, "structure_after_r2SCAN": {"cell_angstrom": [10.5, 10.5, 29.0], "elements": "Si O O O O Si O Si O O O O O O O O Si O O O O Si Si O Si Si Si Si O O O O O O O O O Si O O O Si Si O O O Si O Si Si Si Si O O Si O O O O O O O Si Si O O Si Si O Si O O O O O O O Hf O O O O O O Hf Hf Hf Hf Hf Hf Hf O O Hf Hf Hf Hf Hf Hf Hf Hf Hf Hf O O O O O Hf O O O Hf O O Hf O O O O O O O O O O O O O Hf O O Hf O O O O O Hf O O O O O O In O O O Ti Ti Ti O Ti O O O O O O O Ti In O Ti O O", "tags": "00000110011001011111111110001000100000011011111001110100100101001111111022111212111212111222212111111221221221112122111222122212221122221112211211111111111111111111111", "positions_angstrom": [[9.438, 1.567, 7.382], [3.667, 6.087, 7.542], [10.252, 8.343, 5.762], [7.912, 2.169, 7.535], [0.241, 3.894, 8.663], [8.176, 9.294, 14.389], [4.818, 2.776, 13.15], [0.986, 3.529, 7.29], [6.335, 0.138, 7.297], [7.292, 6.326, 11.377], [5.443, 8.064, 11.657], [3.45, 8.221, 9.065], [4.907, 9.695, 5.405], [1.63, 3.925, 12.583], [9.073, 8.654, 8.261], [2.971, 8.905, 12.254], [2.51, 7.718, 13.279], [7.588, 10.232, 10.324], [1.039, 7.819, 13.95], [5.376, 9.704, 16.901], [4.847, 10.366, 10.724], [6.196, 7.153, 10.564], [8.799, 9.684, 11.284], [3.631, 7.589, 14.502], [10.281, 5.008, 9.743], [6.342, 1.71, 7.652], [2.511, 9.424, 8.475], [1.383, 8.343, 5.965], [10.026, 2.528, 13.238], [2.467, 2.821, 7.412], [5.47, 8.047, 7.345], [5.261, 2.635, 6.836], [8.216, 5.022, 13.281], [9.355, 0.16, 6.602], [1.267, 4.969, 6.616], [10.402, 2.577, 6.526], [9.43, 6.233, 9.002], [3.481, 10.419, 5.817], [10.253, 1.352, 8.776], [1.765, 10.321, 9.582], [5.146, 6.39, 9.6], [2.72, 5.62, 6.295], [5.146, 4.187, 12.408], [9.162, 4.445, 10.824], [6.038, 1.7, 9.273], [7.606, 7.758, 14.468], [2.314, 5.027, 11.639], [7.583, 8.795, 6.016], [6.082, 9.27, 6.481], [6.269, 0.685, 10.518], [4.51, 9.366, 11.964], [8.74, 7.632, 9.406], [2.229, 6.995, 5.531], [10.092, 0.101, 11.11], [9.071, 9.065, 6.673], [2.196, 9.582, 5.246], [2.543, 6.374, 12.444], [1.453, 8.596, 7.571], [3.56, 4.339, 5.629], [7.134, 7.787, 9.427], [3.37, 10.364, 7.457], [9.285, 8.202, 10.81], [4.518, 7.212, 8.354], [3.714, 2.834, 6.316], [1.114, 2.045, 10.95], [1.219, 5.373, 10.46], [0.968, 2.439, 12.527], [7.858, 4.864, 11.709], [3.874, 4.526, 11.422], [0.566, 0.813, 10.057], [6.514, 3.964, 11.537], [3.457, 1.497, 5.386], [0.765, 9.852, 21.582], [4.269, 2.078, 21.79], [9.723, 3.332, 19.587], [9.698, 2.965, 16.34], [4.841, 1.585, 18.074], [7.768, 0.606, 23.17], [2.708, 3.423, 19.965], [7.763, 9.852, 21.583], [2.548, 5.94, 19.576], [5.811, 6.445, 16.194], [0.608, 8.824, 17.716], [6.015, 7.013, 23.601], [5.703, 8.051, 18.065], [4.267, 0.604, 23.169], [8.886, 3.528, 14.582], [6.555, 4.644, 17.73], [2.967, 2.266, 18.264], [2.516, 8.443, 22.066], [9.516, 3.196, 22.086], [9.514, 4.57, 23.555], [2.517, 1.756, 23.606], [1.999, 7.403, 18.376], [6.016, 8.443, 22.066], [0.675, 10.092, 19.459], [0.838, 4.583, 19.539], [3.383, 2.381, 14.534], [7.912, 9.713, 19.512], [3.829, 5.94, 15.951], [4.328, 4.96, 19.626], [7.765, 5.862, 23.18], [4.265, 5.863, 23.18], [4.944, 1.317, 15.31], [9.515, 7.012, 23.601], [6.014, 9.817, 23.533], [6.618, 1.308, 11.962], [2.514, 4.57, 23.555], [6.017, 3.195, 22.087], [7.182, 2.756, 17.301], [8.375, 9.614, 12.813], [5.916, 3.749, 19.552], [0.765, 5.862, 23.179], [3.049, 4.321, 14.971], [4.264, 4.603, 21.601], [0.767, 0.606, 23.169], [2.473, 2.076, 16.292], [9.55, 6.997, 16.359], [6.043, 8.894, 19.826], [0.765, 4.604, 21.599], [6.016, 4.571, 23.554], [7.766, 4.605, 21.6], [2.168, 8.647, 19.864], [0.766, 2.081, 21.79], [9.519, 9.815, 23.534], [2.515, 7.012, 23.599], [5.647, 6.272, 18.969], [4.266, 7.326, 21.784], [0.765, 7.326, 21.782], [9.516, 8.442, 22.066], [9.484, 8.484, 19.839], [10.732, 6.299, 18.749], [2.518, 3.195, 22.086], [9.517, 1.755, 23.608], [7.766, 7.326, 21.783], [7.768, 2.08, 21.792], [7.281, 2.464, 14.376], [8.171, 5.613, 18.357], [9.058, 2.043, 18.133], [6.019, 1.755, 23.608], [2.517, 9.818, 23.534], [2.128, 0.822, 19.146], [7.579, 0.498, 17.99], [4.261, 9.851, 21.581], [10.541, 4.972, 14.674], [1.136, 3.737, 15.954], [9.577, 9.529, 15.18], [10.546, 0.799, 17.42], [9.421, 0.644, 19.704], [6.247, 1.201, 13.732], [6.902, 6.058, 14.621], [0.499, 10.0, 16.25], [1.493, 3.749, 17.904], [0.368, 6.647, 15.23], [1.968, 1.555, 13.456], [2.157, 9.929, 15.645], [3.756, 7.525, 17.382], [7.712, 8.325, 17.921], [4.332, 4.54, 17.47], [4.902, 10.103, 13.365], [5.461, 5.321, 13.589], [6.092, 1.113, 16.989], [4.14, 9.548, 15.293], [7.103, 10.408, 14.88], [9.118, 7.072, 18.14], [7.62, 4.845, 15.732], [1.778, 6.298, 16.36]]}, "run_times": ["melt and quench of 2 cells with the learned potential PET-MAD, 64 runs (167 atoms): 2,274 to 6,223 s each on 4 vCPUs (AMD EPYC, Intel Xeon).", "r²SCAN relaxation, 128 runs (167 atoms): 106 to 886 s each on 16 vCPUs (AMD EPYC, Intel Xeon).", "HSE06 single point, 4 runs (167 atoms): 436 to 831 s each on 16 vCPUs (AMD EPYC, Intel Xeon)."]}